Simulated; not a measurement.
{"formula": "Cu2SiS3", "space_group": "Cc", "property": "lattice thermal conductivity", "of": {"temperature_K": 300}, "method": {"name": "the phonons' Boltzmann equation with three-phonon, four-phonon and isotope scattering, and wave-like tunnelling between branches, on forces from r²SCAN", "program": "The DFT code, phono3py 4.13 and FourPhonon 1.3, with our own scripts for the force constants", "known_error": "In our test of r²SCAN near 300 K on 44 crystals that are bonded in three dimensions, it lay typically 13% above single crystals' measured values and 50% above polycrystals', and one in ten was off by a factor of 2."}, "notes": ["The crystal is taken as perfectly ordered, and any mixing of its elements on one kind of site, as in a solid solution, would usually lower the conductivity, and greatly if their masses differ widely.", "The conductivity is a mean over directions, for the perfect lattice as it is at 0 K, whether or not that survives to this temperature.", "The force constants were fitted to the forces in 142 randomly displaced supercells, with Born charges found by perturbation theory with r²SCAN.", "The strongest bonds set the cubic forces' share, which says little of a loosely held atom.", "The carriers' medians are weighted by the heat that each mode carries, and that of the free path needn't be the product of the other two. These medians follow whichever modes still carry the heat, so more scattering can raise them.", "Branches are counted from the lowest at each wavevector.", "The phonons' mesh has 810 wavevectors, and a listed mode's share of the heat is that of all its equivalent wavevectors together. The modes nearest Γ also stand for the longer waves that the mesh misses, so their shares, and those of the lowest frequencies, depend on the mesh.", "Tunnelling between branches is in the conductivity, and is left out of the shares of the heat and of the medians.", "An element's sites are numbered in the order in which the structure lists them.", "Wavevectors q are in the reciprocal axes of the conventional cell.", "The remaining notes are on the crystal's structure and ground state.", "A crystal with this formula and space group has been made, but this one began from another, predicted structure, and needn't have the same arrangement of atoms.", "r²SCAN puts Cu's and Ag's filled d levels too high, so such a compound's gap is typically 0.6 to 1.1 eV too narrow, and can close."], "caution": "The crystal's structure or ground state is in some doubt; see the notes after the results.", "values": {"conductivity_W_per_m_K": 4.1, "conductivity_by_axis_W_per_m_K": {"a": 3.8, "b": 3.8, "c": 4.6}, "isotopically_pure_conductivity_W_per_m_K": 4.1, "conductivity_in_100_nm_grains_W_per_m_K": 1.9, "conductivity_by_axis_within_one_100_nm_grain_W_per_m_K": {"a": 1.8, "b": 1.6, "c": 2.3}, "frequency_below_which_heat_is_carried_in_100_nm_grains_cm-1": {"50%": 48, "90%": 157}, "percent_of_heat_by_the_lowest_three_branches_in_100_nm_grains": 82, "lattice_thermal_diffusivity_mm2_per_s": 2.0, "isochoric_heat_capacity_MJ_per_m3_K": 2.07, "heat_carriers": {"median_free_path_nm": 120, "median_speed_km_per_s": 2.8, "median_lifetime_ps": 36, "percent_of_heat_capacity_that_carries_half_the_heat": 0.21}, "frequency_below_which_heat_is_carried_cm-1": {"50%": 36, "90%": 65}, "percent_of_heat_by_frequency_cm-1": {"0 to 20": 13, "20 to 40": 47, "40 to 60": 26, "60 to 80": 7, "80 to 100": 1, "100 to 120": 0, "120 to 140": 0, "140 to 160": 1, "over 160": 4}, "percent_of_heat_by_branch": {"1": 35, "2": 39, "3": 18, "4": 1, "5": 1, "6": 0, "7 to 36": 6}, "modes_that_carry_the_most_heat": [{"branch": 2, "at": "q = (0, 1/9, 0)", "equivalent_wavevectors": 2, "frequency_cm-1": 18, "speed_km_per_s": 3.0, "lifetime_ps": 210, "percent_of_heat": 4.0}, {"branch": 2, "at": "q = (1/5, 0, 0)", "equivalent_wavevectors": 2, "frequency_cm-1": 24, "speed_km_per_s": 3.6, "lifetime_ps": 130, "percent_of_heat": 4.0}, {"branch": 3, "at": "q = (0, 1/9, 0)", "equivalent_wavevectors": 2, "frequency_cm-1": 34, "speed_km_per_s": 5.6, "lifetime_ps": 46, "percent_of_heat": 3.2}, {"branch": 2, "at": "q = (0, 1/9, 1/9)", "equivalent_wavevectors": 4, "frequency_cm-1": 29, "speed_km_per_s": 3.3, "lifetime_ps": 78, "percent_of_heat": 3.2}, {"branch": 1, "at": "q = (1/5, 1/9, −1/9)", "equivalent_wavevectors": 4, "frequency_cm-1": 25, "speed_km_per_s": 3.0, "lifetime_ps": 89, "percent_of_heat": 3.1}, {"branch": 2, "at": "q = (1/5, 1/9, −1/9)", "equivalent_wavevectors": 4, "frequency_cm-1": 27, "speed_km_per_s": 2.8, "lifetime_ps": 96, "percent_of_heat": 3.0}, {"branch": 1, "at": "q = (1/5, 0, −1/9)", "equivalent_wavevectors": 2, "frequency_cm-1": 20, "speed_km_per_s": 3.3, "lifetime_ps": 110, "percent_of_heat": 2.8}, {"branch": 2, "at": "q = (1/5, 1/9, 0)", "equivalent_wavevectors": 4, "frequency_cm-1": 29, "speed_km_per_s": 3.2, "lifetime_ps": 69, "percent_of_heat": 2.8}], "heat_capacity_weighted_anharmonic_linewidth_percent_of_frequency": 3.5, "cubic_forces_at_classical_thermal_displacements_percent_of_harmonic": 21, "four_phonon_percent_of_heat_carrying_phonons_scattering": 11, "tunnelling_percent_of_conductivity": 4}, "measured": ["Measured: thermal conductivity 1.2 W/(m K) (low-temperature allotrope, polycrystal, 298 K)."], "structure": {"cell": {"a": 10.975, "b": 6.319, "c": 7.01, "beta": 120.54}, "sites": [["Cu", "4a", 0, 0.0807, 0], ["Cu", "4a", 0.1671, 0.4139, 0.5263], ["Si", "4a", 0.3163, 0.0831, 0.9914], ["S", "4a", 0.1274, 0.0865, 0.3744], ["S", "4a", 0.2924, 0.4044, 0.9005], ["S", "4a", 0.4456, 0.0746, 0.3682]], "relaxed_in": "r²SCAN", "starting_structure": "a calculated one from the Alexandria database"}, "ground_state": {"method": "r²SCAN", "program": "dft", "energy_above_hull_meV_per_atom": 22, "magnetic_order": "none"}, "notes_on_the_results": {"notes": ["The conductivity would be 13% higher without four-phonon scattering, and unchanged in the relaxation-time approximation.", "Our own correction for the longest sound waves, which phono3py's mesh samples poorly, gives 21% of the conductivity.", "The grains' walls are taken to scatter every phonon. The conductivity in grains includes 0.15 W/(m K) of tunnelling, which was calculated again with the walls' scattering added to the modes' widths. The values by axis within one grain include tunnelling.", "Tunnelling isn't calculated again for the mean values without four-phonon scattering and with one isotope of each element, but is held at 0.14 W/(m K).", "By the fitted force constants, the lowest optical mode at Γ is 67 cm⁻¹, moving the atoms mostly along a, with 76% of its kinetic energy on Cu (43% on Cu1 and 33% on Cu2) and 22% on S (13% on S2); and the lowest mode of the waves that double the cell, at q = (0, 0, 1/2), is 55 cm⁻¹, with 69% of its kinetic energy on Cu (35% on Cu1 and 34% on Cu2) and 26% on S (11% on S2). A mode can be low because its atoms are heavy, so these shares needn't show which atom is held most loosely.", "A separate calculation of its harmonic spectrum, by frozen waves, found no imaginary mode at its own wavevectors.", "The remaining notes are on the crystal's structure and ground state.", "Another structure of this formula, one from the Materials Project in space group Cc too but with its atoms arranged differently, lies 16 meV per atom below the crystal."]}, "run_times": {"this_property": ["Drawing of randomly displaced supercells: 2 s on 4 vCPUs (Intel Xeon).", "r²SCAN single point, 112 runs: from 8 s (48 atoms, 9 k-points) to 29 s (60 atoms, 18 k-points) on 16 vCPUs, summing to 23 min.", "r²SCAN single point, 34 runs (36 atoms): from 16 s (9 k-points) to 26 s (12 k-points) on 4 vCPUs (AMD EPYC), summing to 12 min.", "r²SCAN DFPT permittivity and Born charges with their ground state (12 atoms, 120 k-points, further k-points of its own for the field's response): 95 s on 16 vCPUs (AMD EPYC).", "phono3py and FourPhonon, phonon Boltzmann transport with three-phonon scattering and randomly sampled four-phonon processes, after a fit of force constants to given forces (12 atoms, 810 three-phonon q-points): 6.5 min on 16 vCPUs (AMD EPYC).", "Together these used 9.1 vCPU-hours."]}}